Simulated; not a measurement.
{"formula": "CeIr4B4", "space_group": "P4_2/n", "property": "relaxed structure and formation energy", "method": {"name": "r²SCAN", "program": "dft", "known_error": "On alloys and other crystals with few anions or none in our tests, it missed measured formation enthalpies by 0.05 eV per atom and volumes by 1.5% on average."}, "notes": ["A learned potential took the relaxation's first steps, and DFT finished it. No distortion of lower symmetry was looked for, except any that an order of spins or orbitals brings, so the crystal may be unstable against one.", "The hull is built from a list of measured and predicted phases of these elements, in the same method. Most of those were relaxed by a learned potential and then loosely by DFT, which in a few left the potential's cell as it was.", "In our tests the cohesive energies of 22 transition metals missed by 0.4 eV per atom on average, and a compound carries its elements' errors in proportion.", "The states at the Fermi level are averaged over about 0.1 eV.", "The formation energy is relative to fcc Ce, fcc Ir and α-rhombohedral B.", "A real form can lie above another if it is made at high pressure or temperature. DFT can also misrank two forms, as r²SCAN puts rutile above anatase, and hcp Co above bcc.", "r²SCAN leaves the 4f electron of trivalent Ce at the Fermi level, which can make an insulator a metal. A partly filled 4f shell has several states in r²SCAN, and a calculation can end in one that is up to 0.1 eV per atom above the lowest.", "r²SCAN can give a metal moments that are too large, or that the real one lacks, and can choose the wrong order.", "The moment on Ce is the spin alone, without the orbital moment, which opposes the spin and is usually larger."], "caution": "Some of these results are doubtful; see the notes after them.", "values": {"formation_energy_eV_per_atom": -0.629, "energy_above_hull_meV_per_atom": 9, "cohesive_energy_eV_per_atom": 6.99, "band_gap_eV": 0.0, "states_at_fermi_level_per_eV_per_atom": 0.4, "unenhanced_sommerfeld_coefficient_mJ_per_K2_per_mol_of_atoms": 0.94, "density_g_per_cm3": 13.55, "volume_Å3_per_atom": 12.97, "magnetic_order": "antiferromagnetic", "kind_of_order_is_decided_in_this_method": true, "net_moment_μB_per_formula_unit": 0.0, "dimensions_of_bonding": 3, "is_polar": false, "nearest_neighbours_Å": {"B–B": 1.86, "Ir–B": 2.09, "Ce–B": 2.91}, "neighbours": {"Ce": "12 B (4 at 2.91, 4 at 3.16 and 4 at 3.44 Å), 12 Ir (4 at 3.14, 4 at 3.28 and 4 at 3.64 Å) and 2 Ce at 3.95 Å", "Ir": "4 B at 2.09 to 2.16 Å, 6 Ir (1 at 2.80, 4 at 2.89 and 1 at 2.99 Å) and 2 Ce at 3.14 and 3.28 Å", "B": "1 B at 1.86 Å, 4 Ir at 2.09 to 2.16 Å and 3 Ce (1 at 2.91, 1 at 3.16 and 1 at 3.44 Å)"}, "lowest_mixture_of_other_formulas": [{"formula": "Ce2Ir9B6", "space_group": "P6/mmm", "share_of_atoms": 0.708, "formation_energy_eV_per_atom": -0.663, "structure_is_from": "Alexandria"}, {"formula": "Ce2IrB10", "space_group": "Pbam", "share_of_atoms": 0.181, "formation_energy_eV_per_atom": -0.661, "structure_is_from": "Alexandria"}, {"formula": "IrB", "space_group": "Cmcm", "share_of_atoms": 0.111, "formation_energy_eV_per_atom": -0.26, "structure_is_by_analogy": true}], "energy_above_that_mixture_meV_per_atom": -11}, "structure": {"origin_choice": 2, "cell": {"a": 7.688, "c": 3.95}, "sites": [["Ce", "2a", 0.25, 0.25, 0.25], ["Ir", "8g", 0.089, 0.6414, 0.1416], ["B", "8g", 0.0291, 0.9081, 0.1427]], "relaxed_in": "r²SCAN", "before_relaxation": {"source": "a calculated one from the Materials Project", "space_group": "P4_2/n", "origin_choice": 2, "cell": {"a": 7.695, "c": 3.954}, "sites": [["Ce", "2a", 0.25, 0.25, 0.25], ["Ir", "8g", 0.089, 0.6415, 0.1402], ["B", "8g", 0.0292, 0.9084, 0.1415]]}}, "notes_on_the_results": {"notes": ["The crystal lies 9 meV per atom above another structure of this formula, one from our own calculations in space group P-1. That structure has a formation energy of −0.639 eV per atom and 13.2 Å³ per atom, and is listed with 9 atoms in its primitive cell. On its own mesh of k-points, that structure's gap is zero in r²SCAN.", "The relaxed crystal is itself among the listed phases, one from the Materials Project, and the Materials Project or the COD lists a sample in its space group.", "In its magnetic order, a distortion strains the crystal by up to 0.3% and shifts atoms by up to 0.03 Å, which is averaged out in the structure that is given.", "Its bands and formation energy have no values with spin–orbit coupling, since the further runs for that didn't find the crystal's magnetic state again. Those runs have no gap, with the coupling or without it."]}, "run_times": {"relaxation_and_ground_state": ["r²SCAN single point, 2 runs (18 atoms): 28 s (180 k-points, light settings) and 62 s (54 k-points, spin-polarised) on 4 vCPUs (AMD EPYC).", "r²SCAN single point, 12 runs (spin-polarised): from 73 s (36 atoms, 96 k-points, light settings) to 8.6 min (36 atoms, 256 k-points) on 16 vCPUs (AMD EPYC), summing to 48 min.", "r²SCAN single point, 2 runs (36 atoms, spin-polarised): 9.1 min (210 k-points) and 11 min (96 k-points, light settings) on 32 vCPUs (AMD EPYC).", "r²SCAN relaxation, 8 runs (spin-polarised): from 2.4 min (18 atoms, 160 k-points, 8 steps) to 18 min (36 atoms, 256 k-points, 6 steps) on 16 vCPUs (AMD EPYC), summing to 66 min.", "r²SCAN relaxation, 2 runs (36 atoms, spin-polarised): 10 min (80 k-points, 6 steps) and 19 min (256 k-points, 3 steps) on 32 vCPUs (AMD EPYC).", "r²SCAN relaxation, with its SCF unconverged (36 atoms, 256 k-points, spin-polarised): 10 min on 16 vCPUs (AMD EPYC).", "r²SCAN single point with band energies, 3 runs (36 atoms, 256 k-points, bands at 134 k-points, spin-polarised): 13 to 16 min each on 32 vCPUs (AMD EPYC), summing to 43 min.", "r²SCAN single point with band energies (36 atoms, 256 k-points, bands at 134 k-points, spin-polarised): 8.5 min on 16 vCPUs (AMD EPYC).", "r²SCAN single point with density of states (36 atoms, 48 k-points, 384-point k-mesh for the density of states, spin-polarised): 8.0 min on 16 vCPUs (AMD EPYC).", "r²SCAN+SOC single point with density of states (36 atoms, 48 k-points, 384-point k-mesh for the density of states): 46 min on 16 vCPUs (AMD EPYC).", "Together these used 99 vCPU-hours."]}}